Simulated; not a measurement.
{"formula": "Y4GaSbN", "space_group": "Cmcm", "property": "plasma frequency and Fermi velocity", "method": {"name": "r²SCAN", "program": "The DFT code and BoltzTraP2 26.3.1", "known_error": "In our tests on 28 metals, its plasma frequencies missed the measured ones by 13% in the median and were mostly too high, most of all in the magnets Fe and FeSn, at 1.7 and 2.6 times the measured."}, "notes": ["BoltzTraP2 interpolated the bands from 754 irreducible k-points. The sums over the Fermi surface are at 300 K, without spin–orbit coupling. The plasma frequency is Drude's, unscreened. All electrons are taken to have one mean free path λ, which isn't calculated. Correlations that make electrons heavier are left out.", "These are the figures of the magnetic order that is given, and can change much with that order."], "caution": "The crystal's structure or ground state is in some doubt; see the notes after the results.", "structure": {"cell": {"a": 6.542, "b": 15.686, "c": 6.561}, "sites": [["Y", "4c", 0, 0.0802, 0.25], ["Y", "4c", 0, 0.411, 0.25], ["Y", "8d", 0.25, 0.25, 0], ["Ga", "4c", 0, 0.8861, 0.25], ["Sb", "4c", 0, 0.6073, 0.25], ["N", "4c", 0, 0.2451, 0.25]], "relaxed_in": "r²SCAN", "starting_structure": "a calculated one from the Alexandria database"}, "values": {"plasma_frequency_eV": 1.91, "rms_fermi_velocity_1e5_m_per_s": 2.43, "resistivity_times_mean_free_path_1e-16_ohm_m2": 35.3, "lowest_plasma_frequency_eV": 1.73, "highest_plasma_frequency_eV": 2.05, "resistivity_times_mean_free_path_along_best_axis_1e-16_ohm_m2": 30.1, "resistivity_times_mean_free_path_along_worst_axis_1e-16_ohm_m2": 45.0, "spin_polarisation_of_current_percent": 15}, "ground_state": {"method": "r²SCAN", "program": "dft", "energy_above_hull_meV_per_atom": 85, "magnetic_order": "ferromagnetic", "kind_of_order_is_decided_in_this_method": false}, "notes_on_the_results": {"notes": ["The plasma frequency is 2.05 eV along c, 1.95 along a and 1.73 along b, with a root mean square of 1.91.", "The resistivity times λ is 30.1 × 10⁻¹⁶ Ω m² along c, 33.7 along a and 45.0 along b, with a harmonic mean of 35.3.", "The mean plasma frequency is 1.45 eV for the majority spin and 1.25 eV for the minority spin, which add in squares. In these sums the two spins have 0.38 and 0.20 states per eV and atom, with root-mean-square velocities of 2.27 and 2.70 × 10⁵ m/s. With one relaxation time, the current's spin polarisation is 15%, in favour of the majority spin.", "The remaining notes are on the crystal's structure and ground state.", "The magnetic order is undecided, since the lowest states are too close to rank with confidence. DFT often gives a metal weak moments that the real one lacks, so this one's may not be real."]}, "run_times": {"this_property": ["r²SCAN single point with band energies, 8 runs (14 atoms, 288 k-points, spin-polarised): from 26 s (bands at 42 k-points) to 72 s (bands at 320 k-points) on 16 vCPUs (AMD EPYC), summing to 6.2 min.", "BoltzTraP2, band interpolation and Boltzmann transport, 4 runs (14 atoms, 19 bands): from 3 s (42 irreducible k-points) to 6 s (754 irreducible k-points) on 4 vCPUs (AMD EPYC), summing to 15 s.", "Together these used 1.7 vCPU-hours."]}}